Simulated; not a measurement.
{"formula": "Fr2KAgF6", "space_group": "Fm-3m", "property": "magnetic ordering temperature, exchange couplings and magnons", "method": {"name": "r²SCAN fit to collinear orders' energies, with a classical Monte Carlo", "program": "The DFT code and UppASD 6.0.2", "known_error": "Our tests had too few crystals with such spins to give its error."}, "notes": ["The couplings are from the energies of collinear orders, with the relaxed crystal held. 10 runs were made, in cells of up to 40 atoms. The k-meshes have 12 to 36 points.", "The Curie–Weiss temperature is much rougher than an ordering temperature, and can have the wrong sign where couplings compete.", "A coupling's neighbours are the number of such pairs that an atom of its first site has, on average.", "With the same couplings, quantum spins S would have mean-field and Curie–Weiss temperatures (S + 1)/S times as large as these classical ones.", "The values leave out spin–orbit coupling.", "The remaining notes are on the crystal's structure and ground state.", "Nearly all the compounds of Fr from which the hull is built are copies of like elements' compounds, so a missing competing phase is likelier than usual.", "r²SCAN can choose the wrong magnetic order, or give one to a crystal that really has none."], "caution": "Some of these results are doubtful; see the notes after them.", "values": {"neel_temperature_K": 5.4, "mean_field_temperature_K": 7.3, "curie_weiss_temperature_K": -8.8, "model_keeps_the_order": true, "magnon_bandwidth_meV": 2.1, "mean_spins_with_what_they_induce_μB": {"Ag": 2.0}, "chief_couplings": [{"pair": "Ag–Ag", "distance_Å": 6.57, "neighbours": 12, "spins": "half opposed", "J_meV": -0.03}, {"pair": "Ag–Ag", "distance_Å": 9.3, "neighbours": 6, "spins": "opposed", "J_meV": -0.32}]}, "structure": {"cell": {"a": 9.295}, "sites": [["Fr", "8c", 0.25, 0.25, 0.25], ["K", "4a", 0, 0, 0], ["Ag", "4b", 0.5, 0.5, 0.5], ["F", "24e", 0.2758, 0, 0]], "relaxed_in": "r²SCAN", "starting_structure": "a guess, made by putting other elements into another crystal's structure, with its cell estimated from like compounds, by learned potentials and a fit to DFT's volumes"}, "ground_state": {"method": "r²SCAN", "program": "dft", "energy_above_hull_meV_per_atom": 0, "magnetic_order": "antiferromagnetic"}, "notes_on_the_results": {"notes": ["They are fitted to E = −Σ J e·e over pairs of unit vectors, so a positive J favours parallel spins. There are 2 couplings, out to 9.3 Å, which take in those of longer bonds. The fit misses the energies by 0.00 meV per spin, where those energies span 2.1 meV per spin. Divalent silver is like divalent copper, for which KCuF₃ came out over four times too warm, and it has hardly been tested here.", "All of one atom's couplings add up to: Ag +1.90 meV. In such a sum each counts as positive where it favours this order. In the model, parallel spins lie 2.1 meV per spin above this order, with the structure held.", "In the model this order is stable against every small turn, so no spiral, canting or other order lies lower.", "The order's stiffness depends on distant couplings, which stand in for all longer ones, so the Monte Carlo's figure is rough.", "The magnons are from linear spin-wave theory without anisotropy, and long waves travel at 1.7 km/s. But the long waves depend too much on distant couplings for that to be given as a value.", "The remaining notes are on the crystal's structure and ground state.", "Without a U, the gap in r²SCAN of a compound with moments on an open d shell can be several times too narrow."]}, "run_times": {"this_property": ["r²SCAN single point, 4 runs (20 atoms, 36 k-points, spin-polarised): 30 to 94 s each on 4 vCPUs (Intel Xeon), summing to 3.5 min.", "r²SCAN single point, 6 runs (40 atoms, spin-polarised): from 27 s to 68 s (both of those: 12 k-points) on 16 vCPUs (Intel Xeon), summing to 4.9 min.", "UppASD, classical Heisenberg Monte Carlo temperature scan with the model's ground state and spin waves (2 spins and 18 couplings per cell, supercells of some thousands of spins): 23 s on 16 vCPUs (AMD EPYC).", "Together these used 98 vCPU-minutes."]}}